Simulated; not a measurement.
{"material": "amorphous Sn₇₈Zn₁₇Hf₅ oxide", "family": "amorphous oxide semiconductors", "design": {"base": "Sn", "second": "Hf", "second_percent": 5, "third": "Zn", "third_percent": 17, "fourth": null, "fourth_percent": 0}, "nominal_atomic_percent": {"Hf": 1.77, "O": 64.66, "Sn": 27.56, "Zn": 6.01}, "method": "One cell of this glass, which learned potentials quenched from the melt and DFT then relaxed. One cell's values scatter about the glass's. Springs kept the hot anions from pairing. So fast a quench leaves more disorder than a real glass has, and the composition may really crystallise or unmix. VASP then calculated the cells in r²SCAN+rVV10 at one k-point, without spin. A cell counts as relaxed if no force is over 0.15 eV/Å. A learned potential proposes how the ions follow a strain or a field, and directions in which it slides are pinned. That can leave one cell's modulus a fifth too high. The moduli are Voigt's averages, an upper bound. Neighbours are counted within 1.32 times the cation's usual distance to its three nearest anions, and their means are over the cations. The mean bond length averages each kind of bond's median. The formation energy is from the elements' crystals and molecules, whose runs had their own cutoff and k-meshes, with no correction. The electrons' responses are plain r²SCAN's. ε∞ is from our DFT code, by perturbation theory on a 3×3×3 mesh, with the cells as VASP had relaxed them. The ions' part of κ is VASP's, with Born charges from a finite field at one k-point. The spectrum is VASP's, of independent electrons on a 3×3×3 mesh, with the empty bands raised by HSE06's shift. Tauc's line is fitted where α is 30,000 to 200,000 per cm, and no gap is given where it ends well below the cells' lowest transitions. The index is at 633 nm, from our DFT code's ε∞, with that spectrum's dispersion.", "check_against_measurements": {"summary": "Against measurements on dense films and bulk glasses of oxides and oxynitrides, this method's mean error, and its root-mean-square error in a change, were: density 1% low and 5% (45 cases); Young's modulus 18% low and 21% (29 cases); index 1% high and 3% (34 cases); dielectric constant κ 3% low and 37% (76 cases); Tauc gap 13% low and 23% (31 cases, and 1 with no value). Over amorphous materials of all sorts, they were 1% high and 2% for 50 bond lengths, and 1% high and 13% for 53 coordination numbers. No formation energy or thermal conductivity was compared. Those cases had ε∞ from VASP's finite field at one k-point, so the index and κ with our DFT code's ε∞ haven't been compared with measurements.", "properties": {"density": {"bar": "met", "least_change_taken_as_resolved": "12%"}, "Young's modulus": {"bar": "missed, with an error in a change of 21% (23% among films), against a bar of 11% and 64% for predicting no change", "least_change_taken_as_resolved": "26%"}, "refractive index": {"bar": "missed, with an error in a change of 4.1% among films, against a bar of 3.5% and 19% for predicting no change", "least_change_taken_as_resolved": "7%"}, "dielectric constant κ": {"bar": "missed, with an error in a change of 37% (45% among films), against a bar of 15% and 90% for predicting no change", "least_change_taken_as_resolved": "57%"}, "mean bond length": {"bar": "missed, with an error in a change of 2.7% among films, against a bar of 2% and 22% for predicting no change", "least_change_taken_as_resolved": "4%"}, "mean coordination number": {"bar": "missed, with an error in a change of 13% (15% among films), against a bar of 10% and 69% for predicting no change", "least_change_taken_as_resolved": "17%"}}}, "atoms_in_the_cell": {"Hf": 2, "O": 64, "Sn": 27, "Zn": 6}, "density_g_per_cm3": 6.497, "youngs_modulus_gpa": 109.364, "mean_coordination": 5.629, "mean_bond_length_angstrom": 2.052, "formation_energy_ev_per_atom": -1.803, "static_dielectric_constant": 13.74, "refractive_index": 2.117, "bulk_modulus_gpa": 94.158, "shear_modulus_gpa": 41.856, "electronic_dielectric_constant": 4.254, "hse06_gap_between_levels_at_gamma_ev": 2.268, "failures": [], "structure_from_the_learned_potential": {"cubic_cell_side_angstrom": 10.865, "positions_angstrom": {"Hf": [[1.326, 6.996, 7.786], [5.907, 6.358, 2.146]], "O": [[1.142, 7.312, 5.705], [1.88, 6.945, 1.253], [2.818, 6.315, 9.046], [4.796, 8.024, 0.808], [5.539, 10.735, 10.834], [4.618, 9.836, 2.606], [10.104, 2.45, 9.267], [0.143, 5.637, 9.385], [3.576, 0.539, 6.178], [7.296, 5.251, 3.146], [2.69, 0.463, 3.613], [8.817, 0.225, 5.221], [8.137, 10.155, 8.242], [8.249, 4.363, 10.077], [4.706, 4.692, 2.556], [7.209, 2.403, 1.285], [5.374, 10.089, 7.937], [2.437, 0.497, 8.583], [4.328, 2.234, 9.59], [6.419, 10.259, 5.193], [6.235, 5.943, 0.287], [7.566, 10.589, 2.452], [3.997, 6.998, 2.967], [6.96, 5.022, 6.47], [9.131, 4.758, 7.723], [5.52, 1.396, 3.699], [5.464, 4.569, 8.494], [10.758, 3.777, 3.927], [10.842, 6.259, 3.131], [10.213, 7.5, 7.524], [3.6, 4.923, 0.195], [5.926, 1.859, 7.245], [7.235, 2.091, 9.517], [7.615, 9.025, 10.663], [1.289, 9.554, 1.455], [5.02, 3.734, 5.078], [0.069, 10.336, 8.865], [1.499, 1.63, 0.612], [8.717, 8.184, 5.412], [10.215, 8.111, 10.643], [10.038, 9.171, 3.107], [6.947, 8.081, 2.723], [9.294, 6.277, 1.255], [10.764, 1.205, 3.415], [1.699, 3.075, 9.152], [1.427, 4.261, 1.071], [0.61, 10.246, 5.544], [1.994, 8.513, 3.534], [8.351, 2.256, 6.816], [6.546, 7.878, 6.94], [9.78, 3.381, 1.545], [4.255, 2.346, 1.306], [7.96, 6.971, 8.814], [8.296, 2.891, 4.038], [3.855, 6.513, 6.447], [2.509, 8.655, 7.559], [9.309, 5.522, 5.141], [0.269, 2.52, 6.513], [4.152, 8.85, 5.264], [1.132, 5.108, 6.904], [2.439, 3.249, 3.095], [2.337, 5.464, 4.265], [5.044, 7.784, 9.089], [9.648, 0.672, 0.195]], "Sn": [[8.368, 6.57, 6.718], [0.447, 5.477, 5.013], [0.061, 3.844, 8.042], [7.338, 0.477, 6.695], [6.218, 9.488, 1.348], [0.793, 1.151, 9.606], [6.823, 8.702, 8.807], [4.775, 5.945, 9.781], [4.439, 10.701, 4.454], [8.781, 2.541, 10.844], [9.179, 6.154, 10.129], [0.967, 10.314, 3.546], [3.139, 8.648, 1.814], [4.499, 8.327, 7.182], [0.689, 2.666, 2.284], [9.779, 2.063, 5.174], [7.369, 3.642, 8.092], [9.237, 4.926, 2.905], [10.809, 7.815, 1.768], [4.289, 0.987, 7.976], [2.762, 5.29, 2.3], [4.336, 2.896, 3.385], [5.763, 1.787, 0.08], [2.988, 7.303, 4.776], [8.054, 9.415, 4.016], [9.382, 9.881, 9.998], [2.877, 3.04, 10.815]], "Zn": [[10.429, 8.788, 6.058], [1.902, 10.46, 6.909], [6.92, 4.075, 4.762], [1.681, 5.788, 10.524], [7.388, 1.539, 3.017], [4.914, 4.919, 6.587]]}}, "structure_relaxed_by_dft": {"cubic_cell_side_angstrom": 10.836, "positions_angstrom": {"Hf": [[1.332, 6.995, 7.759], [5.894, 6.323, 2.147]], "O": [[1.137, 7.305, 5.682], [1.877, 6.925, 1.244], [2.802, 6.332, 9.043], [4.779, 7.956, 0.796], [5.527, 10.675, 10.79], [4.611, 9.805, 2.579], [10.104, 2.451, 9.284], [0.105, 5.611, 9.367], [3.569, 0.592, 6.129], [7.259, 5.216, 3.156], [2.682, 0.471, 3.585], [8.8, 0.206, 5.202], [8.141, 10.114, 8.206], [8.215, 4.328, 10.029], [4.692, 4.667, 2.553], [7.176, 2.4, 1.29], [5.389, 10.119, 7.886], [2.46, 0.49, 8.564], [4.335, 2.243, 9.559], [6.403, 10.231, 5.173], [6.269, 5.942, 0.275], [7.549, 10.552, 2.438], [4.0, 6.988, 2.965], [6.924, 5.011, 6.444], [9.1, 4.72, 7.664], [5.523, 1.404, 3.689], [5.446, 4.583, 8.49], [10.744, 3.74, 3.953], [0.02, 6.199, 3.095], [10.19, 7.5, 7.52], [3.603, 4.92, 0.208], [5.927, 1.909, 7.19], [7.213, 2.05, 9.489], [7.601, 8.984, 10.627], [1.284, 9.539, 1.428], [4.955, 3.716, 5.085], [0.074, 10.313, 8.835], [1.498, 1.622, 0.6], [8.696, 8.158, 5.408], [10.191, 8.079, 10.629], [10.004, 9.129, 3.088], [6.93, 8.04, 2.729], [9.228, 6.258, 1.286], [10.718, 1.189, 3.391], [1.728, 3.083, 9.107], [1.417, 4.246, 1.062], [0.602, 10.246, 5.514], [1.985, 8.492, 3.506], [8.367, 2.218, 6.83], [6.507, 7.854, 6.907], [9.743, 3.373, 1.55], [4.235, 2.317, 1.308], [7.925, 6.941, 8.778], [8.287, 2.882, 4.057], [3.815, 6.519, 6.45], [2.495, 8.667, 7.541], [9.292, 5.532, 5.102], [0.299, 2.46, 6.548], [4.122, 8.855, 5.25], [1.123, 5.101, 6.888], [2.413, 3.244, 3.094], [2.351, 5.449, 4.258], [5.018, 7.816, 9.073], [9.596, 0.651, 0.222]], "Sn": [[8.353, 6.537, 6.697], [0.462, 5.459, 4.995], [0.06, 3.839, 8.035], [7.315, 0.468, 6.682], [6.214, 9.436, 1.338], [0.818, 1.151, 9.562], [6.811, 8.68, 8.766], [4.764, 5.971, 9.776], [4.436, 10.681, 4.422], [8.747, 2.52, 10.821], [9.111, 6.128, 10.133], [0.957, 10.288, 3.515], [3.13, 8.629, 1.785], [4.481, 8.338, 7.162], [0.68, 2.651, 2.272], [9.777, 2.035, 5.189], [7.329, 3.619, 8.06], [9.203, 4.889, 2.929], [10.784, 7.774, 1.769], [4.287, 1.035, 7.924], [2.751, 5.277, 2.292], [4.3, 2.876, 3.385], [5.745, 1.754, 0.085], [2.982, 7.295, 4.757], [8.032, 9.382, 4.006], [9.372, 9.845, 9.978], [2.881, 3.039, 10.783]], "Zn": [[10.389, 8.803, 6.074], [1.904, 10.472, 6.861], [6.861, 4.033, 4.755], [1.645, 5.764, 10.489], [7.401, 1.531, 3.015], [4.871, 4.919, 6.584]]}}, "run_times": ["r²SCAN response to a field in our DFT code, 4 runs (99 to 102 atoms): 32 to 38 s each on one H100."]}